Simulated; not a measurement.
{"formula": "Sm4O4Se3", "space_group": "Amm2", "property": "band gap", "method": {"name": "HSE06, without phonons or spin–orbit coupling", "program": "our DFT code", "known_error": "In our tests on six semiconductors with 4f electrons in the core, HSE06's gap was narrower than the measured one, mostly an edge of absorption, by 0.35 eV on average and by up to 0.6."}, "notes": ["HSE06's band edges were sought on its k-mesh, at points where the ground state's bands lie at or near their edges, and where its own levels pointed to a narrower gap. So a place that symmetry doesn't fix is usually taken from those bands, and is only rough.", "Real 4f levels can lie within the gap, and absorb light below it.", "Coordinates of k are in the reciprocal axes of the conventional cell.", "The remaining notes are on the crystal's structure and ground state.", "Sm is calculated as trivalent, with its 4f electrons held in the core, so their moment and levels are left out. Its PAW file is pslibrary's, regenerated with an added f projector that was set by agreement with VASP."], "values": {"band_gap_eV": 2.14, "gap_type": "indirect, but nearly direct", "valence_top_at": "near k = (0.5, 0.44, 1)", "conduction_bottom_at": "zone-boundary point k = (0.5, 0, 0)", "least_direct_gap_eV": 2.16, "least_direct_gap_at": "zone-boundary point k = (0.5, 0, 0)"}, "structure": {"cell": {"a": 8.408, "b": 3.945, "c": 12.737}, "sites": [["Sm", "2a", 0, 0, 0], ["Sm", "2b", 0.5, 0, 0.0168], ["Sm", "4c", 0.2369, 0, 0.6807], ["O", "2a", 0, 0, 0.5871], ["O", "2b", 0.5, 0, 0.6145], ["O", "4c", 0.2442, 0, 0.0854], ["Se", "2a", 0, 0, 0.3108], ["Se", "4c", 0.3531, 0, 0.3539]], "relaxed_in": "r²SCAN", "starting_structure": "a measured one from the Crystallography Open Database"}, "measured": ["The measured optical gap is about 1.9 eV, at an unstated temperature, by diffuse reflectance, taken here to be of the form with space group Amm2 (Strobel et al., Inorganic Chemistry, 2008). The calculation holds the 4f electrons of Sm in the core, and so leaves out their levels, which may set a measured gap.", "A measured optical gap includes the effect of vibrations, which usually narrow it, by as much as 1 eV in the widest gaps. The exciton's binding lowers it too, and only some calculations include that. It can lie above a calculated one where the gap is indirect or forbidden, or where it is read from a Tauc plot, which depends on the kind of transition that is assumed."], "ground_state": {"method": "r²SCAN", "program": "our DFT code", "energy_above_hull_meV_per_atom": 0, "band_gap_eV": 1.66, "magnetic_order_without_4f_moments": "none"}, "run_times": {"this_property": ["Our DFT code, HSE06 single point with band energies (11 atoms, 48 k-points, bands at 2 k-points): 74 s on 16 vCPUs (AMD EPYC)."]}}